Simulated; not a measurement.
{"formula": "RhTi2Se6", "space_group": "C2/m", "property": "relaxed structure and formation energy", "method": {"name": "r²SCAN+rVV10", "program": "dft", "known_error": "On layered crystals in our tests, it missed measured formation enthalpies by 0.08 eV per atom and volumes by 1.9% on average. Its competing phases and elements may have used any of our builds. Put on one zero, their energies agreed within 0.13 meV per atom in nine of ten, but about one magnetic run in fifty ended in another state."}, "notes": ["A learned potential took the relaxation's first steps, and DFT finished it. No distortion of lower symmetry was looked for, except any that an order of spins or orbitals brings, so the crystal may be unstable against one.", "The hull is built from a list of measured and predicted phases of these elements, in the same method. Most of those were relaxed by a learned potential and then loosely by DFT, which in a few left the potential's cell as it was.", "In our tests the cohesive energies of 22 transition metals missed by 0.4 eV per atom on average, and a compound carries its elements' errors in proportion.", "The states at the Fermi level are averaged over about 0.1 eV.", "A label such as Se1 counts that element's sites, in the structure's order.", "The formation energy is relative to fcc Rh, ω-Ti (lower in r²SCAN+rVV10 than its usual form) and trigonal Se.", "Our list of phases has no other structure of this formula, so none was compared."], "values": {"formation_energy_eV_per_atom": -1.013, "energy_above_hull_meV_per_atom": 32, "cohesive_energy_eV_per_atom": 4.55, "band_gap_eV": 0.0, "states_at_fermi_level_per_eV_per_atom": 0.24, "unenhanced_sommerfeld_coefficient_mJ_per_K2_per_mol_of_atoms": 0.57, "density_g_per_cm3": 5.72, "volume_Å3_per_atom": 21.69, "magnetic_order": "none", "dimensions_of_bonding": 2, "is_polar": false, "nearest_neighbours_Å": {"Ti–Se": 2.45, "Rh–Se": 2.51}, "neighbours": {"Rh": "6 Se (4 at 2.51 and 2 at 2.52 Å) and 4 Ti at 3.26 Å [RhSe₆ octahedron, angles 82 to 98°]", "Ti": "6 Se at 2.45 to 2.63 Å and 2 Rh at 3.26 Å [TiSe₆ octahedron, angles 84 to 99°]", "Se1": "2 Ti at 2.52 Å and 1 Rh at 2.52 Å", "Se2": "3 Ti (2 at 2.56 and 1 at 2.63 Å)", "Se3": "1 Ti at 2.45 Å and 2 Rh at 2.51 Å"}, "shortest_distances_of_other_pairs_Å": {"Rh–Rh": 3.53, "Ti–Ti": 3.53}, "lowest_mixture_of_other_formulas": [{"formula": "TiSe2", "space_group": "P-3m1", "share_of_atoms": 0.667, "formation_energy_eV_per_atom": -1.304, "structure_is_from": "the Materials Project"}, {"formula": "RhSe2", "space_group": "Pnma", "share_of_atoms": 0.333, "formation_energy_eV_per_atom": -0.525, "structure_is_from": "the Materials Project"}], "energy_above_that_mixture_meV_per_atom": 32}, "structure": {"cell": {"a": 15.98, "b": 3.534, "c": 7.416, "beta": 111.19}, "sites": [["Rh", "2a", 0, 0, 0], ["Ti", "4i", 0.3428, 0, 0.6861], ["Se", "4i", 0.1674, 0, 0.0801], ["Se", "4i", 0.1665, 0, 0.5698], ["Se", "4i", 0.4944, 0, 0.2354]], "relaxed_in": "r²SCAN+rVV10", "before_relaxation": {"source": "a calculated one from the Alexandria database", "space_group": "C2/m", "cell": {"a": 16.815, "b": 3.539, "c": 7.93, "beta": 115.63}, "sites": [["Rh", "2a", 0, 0, 0], ["Ti", "4i", 0.3447, 0, 0.6885], ["Se", "4i", 0.1652, 0, 0.0917], ["Se", "4i", 0.1701, 0, 0.5594], ["Se", "4i", 0.4957, 0, 0.224]]}}, "notes_on_the_results": {"notes": ["Through its 6 Se, Rh shares edges with 2 Rh and 4 Ti. Through its 6 Se, Ti shares edges with 2 Rh and 4 Ti.", "The strongest bonds, judged by their lengths, form layers, and the shortest contact between those is Se–Se at 3.71 Å.", "No lower state came from starting with parallel spins."]}, "run_times": {"relaxation_and_ground_state": ["The learned potential PET-MAD, first guess at the structure, which DFT may not use (9 atoms): 15 s on 4 vCPUs (AMD EPYC).", "r²SCAN+rVV10 single point, 2 runs (9 atoms): 13 s (160 k-points, light settings) and 17 s (60 k-points, spin-polarised) on 4 vCPUs (AMD EPYC).", "r²SCAN+rVV10 single point, 2 runs (9 atoms, 160 k-points, spin-polarised, light settings): 8 to 9 s each on 16 vCPUs (AMD EPYC).", "r²SCAN+rVV10 relaxation, 2 runs (9 atoms): 14 s (192 k-points, 7 steps) and 24 s (525 k-points, 5 steps) on 16 vCPUs (AMD EPYC).", "r²SCAN+rVV10 single point with band energies (9 atoms, 240 k-points, bands at 386 k-points): 17 s on 16 vCPUs (AMD EPYC).", "Together these used 22 vCPU-minutes."]}}